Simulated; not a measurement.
{"formula": "LiMn2(PO4)3", "space_group": "P-1", "property": "magnetic ground state among collinear orders", "method": {"name": "r²SCAN+U (U = 1.7 eV on Mn)", "program": "dft", "known_error": "On oxides and halides with a U in our tests, it told rightly whether a magnet has a net moment or is an antiferromagnet in 158 of 184, missed measured ordered moments by 0.3 μB on average, and gave an order to 10 of 11 that really have none. Its competing phases and elements may have used any of our builds. Put on one zero, their energies agreed within 0.13 meV per atom in nine of ten, but about one magnetic run in fifty ended in another state."}, "notes": ["The moments are spins alone, and a site's is that within a sphere whose radius is about 0.4 of its atom's shortest bond.", "A label such as Mn1 counts that element's sites, in the structure's order.", "In our tests on oxides, the gap in r²SCAN with a U missed measured ones by 0.5 eV on average, and was about as often too wide as too narrow."], "caution": "Some of these results are doubtful; see the notes after them.", "values": {"magnetic_order": "antiferromagnetic", "kind_of_order_is_decided_in_this_method": true, "net_moment_μB_per_formula_unit": 0.0, "site_moments_μB": {"Mn1": [2.53, -2.53], "Mn2": [2.59, -2.59]}, "list_of_orders": [{"order": "the ground state's order (spins opposed in all of the Mn1–Mn2 pairs at 4.54 Å, all of the Mn2–Mn2 pairs at 4.70 Å, all of the Mn1–Mn1 pairs at 4.76 Å and all at 4.79 Å)", "energy_meV_per_magnetic_atom": -4.3}, {"order": "spins opposed in all of the Mn1–Mn2 pairs at 4.54 Å, all of the Mn2–Mn2 pairs at 4.70 Å, none of the Mn1–Mn1 pairs at 4.76 Å and all at 4.79 Å", "energy_meV_per_magnetic_atom": -2.8}, {"order": "spins opposed in all of the Mn1–Mn2 pairs at 4.54 Å, half of the Mn2–Mn2 pairs at 4.70 Å, all of the Mn1–Mn1 pairs at 4.76 Å and all at 4.79 Å", "energy_meV_per_magnetic_atom": -1.6}, {"order": "parallel spins", "energy_meV_per_magnetic_atom": 0}]}, "structure": {"cell": {"a": 8.031, "b": 8.12, "c": 8.59, "alpha": 62.08, "beta": 62.26, "gamma": 60.29}, "sites": [["Li", "2i", 0.2396, 0.4344, 0.1237], ["Mn", "2i", 0.1411, 0.6462, 0.574], ["Mn", "2i", 0.3501, 0.8541, 0.9467], ["P", "2i", 0.037, 0.2486, 0.7489], ["P", "2i", 0.2517, 0.0291, 0.2491], ["P", "2i", 0.4681, 0.5346, 0.7481], ["O", "2i", 0.0138, 0.2991, 0.5637], ["O", "2i", 0.1061, 0.4001, 0.7386], ["O", "2i", 0.1132, 0.2415, 0.261], ["O", "2i", 0.172, 0.7118, 0.098], ["O", "2i", 0.181, 0.0343, 0.7966], ["O", "2i", 0.1956, 0.8795, 0.4365], ["O", "2i", 0.2124, 0.012, 0.0989], ["O", "2i", 0.2563, 0.6234, 0.7343], ["O", "2i", 0.373, 0.4998, 0.4311], ["O", "2i", 0.4689, 0.0066, 0.2012], ["O", "2i", 0.469, 0.3373, 0.9128], ["O", "2i", 0.5028, 0.6745, 0.7951]], "relaxed_in": "r²SCAN+U (U = 1.7 eV on Mn)", "starting_structure": "a calculated one from the Materials Project"}, "ground_state": {"method": "r²SCAN+U", "program": "dft", "energy_above_hull_meV_per_atom": 14}, "notes_on_the_results": {"notes": ["By their coarse meshes of k-points, the list's energies can be several meV off.", "Spins are opposed in all of the Mn1–Mn2 pairs at 4.54 Å and in all of the Mn2–Mn2 pairs at 4.70 Å. The spins form alternating (011) layers, 2.5 to 3.4 Å apart.", "This is the lowest state found from 35 collinear starts. The list's distances and energies, per Mn, are from rougher runs with fewer k-points, on the structure relaxed from parallel spins. With the full k-points, and relaxed only where that promised a gain, this state lies 4.2 meV per Mn below parallel spins. Relaxing this order promised next to no gain, so its structure is the one to which the parallel start relaxed. The list leaves out further states, from −1.5 up."]}}